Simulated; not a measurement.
{"material": "amorphous Si₀.₇Hf₀.₃O₁.₇₁N₀.₁₉ on AlGaAs₂", "family": "amorphous insulators on silicon, germanium and other cubic channels", "design": {"channel": "AlGaAs2", "host": "Si", "guest": "Hf", "share": 0.3, "nitrogen": 0.1}, "what": "one cell of amorphous Si₀.₇Hf₀.₃O₁.₇₁N₀.₁₉", "formula": "Hf12N8O68Si28", "method": "Quenched from the melt with the learned potential PET-MAD, which also gave the vibrations, and relaxed with its cell in r²SCAN (our DFT code). The gap with vibrations is from one snapshot, so its difference from the gap at rest is noisy. A gap is at Γ. It passes over one filled level for every 20 anions, and up to as many empty ones that are spread over fewer than ten atoms. The optical permittivity is from r²SCAN in VASP.", "check_against_measurements": {"summary": "This method failed its check, against internal photoemission from one group on 12 channels and photoemission from seven groups on silicon. Between channels, a change in the insulator's conduction edge over the channel's valence edge was 0.68 eV off (root mean square), where 0.5 was allowed and predicting no change gives 0.70. A change of insulator was 0.69 eV off for electrons, against 0.64, and 0.87 for holes, against 0.92. Without silica, both were about twice as far off as predicting no change. Against internal photoemission, the conduction edges of insulators other than silica lay 0.5 eV too low on silicon, on average, and 0.5 eV too high on germanium. Barriers for holes were 0.7 eV too high on average, and Al₂O₃'s and HfO₂'s on silicon 0.9 to 2.3 eV too high. Nine of the alloy channels weren't compared, SiGe among them. The channel's gap, which the barrier for electrons subtracts, is unchecked, as are the density, the permittivity and the bonds.", "properties": {}}, "caveats": ["By our own rule, a cell is partly crystallised if its cations' strongest Bragg peak is over half a perfect crystal's. Glassy ones have 0.15 to 0.4 of it, and some lie between.", "The hybrid's gaps of these glasses can miss those of real films by about 2 eV either way. Silica's is 9.9 eV against a measured 8.9 (Afanas'ev and Stesmans, 2000)."], "quench_ps": 13.8, "partly_crystallised": false, "density_g_cm3": 3.766, "optical_permittivity_zz": 2.54, "gap_ev": {"r2scan": 4.979, "hse06": 5.993, "dielectric_dependent_pbe0": 8.101, "dielectric_dependent_pbe0_with_vibrations": 7.98}, "cations": {"Hf": {"anions_around": 5.083, "median_bond_angstrom": 2.03}, "Si": {"anions_around": 4.0, "median_bond_angstrom": 1.626}}, "largest_force_left_ev_angstrom": 0.053, "structure_from_learned_potential": {"lattice_angstrom": [[12.222, 0.0, 0.0], [0.0, 12.222, 0.0], [0.0, 0.0, 12.222]], "sites_fractional": [["N", 0.7653, 0.1989, 0.0156], ["O", 0.3718, 0.1435, 0.5779], ["N", 0.4007, 0.9433, 0.474], ["O", 0.6245, 0.7952, 0.1552], ["O", 0.8712, 0.6016, 0.2269], ["O", 0.5936, 0.2297, 0.3153], ["O", 0.9785, 0.7593, 0.6081], ["Si", 0.7664, 0.3122, 0.0963], ["O", 0.232, 0.4353, 0.3599], ["O", 0.79, 0.9209, 0.5006], ["O", 0.6323, 0.4427, 0.7263], ["N", 0.7445, 0.9782, 0.2273], ["O", 0.341, 0.0147, 0.0853], ["O", 0.3522, 0.9628, 0.8748], ["Si", 0.6232, 0.9094, 0.2217], ["O", 0.1691, 0.0462, 0.9651], ["Si", 0.9651, 0.4423, 0.6037], ["Si", 0.2922, 0.7385, 0.0703], ["O", 0.1204, 0.6063, 0.6448], ["O", 0.2424, 0.7232, 0.1918], ["O", 0.1978, 0.8682, 0.3504], ["Si", 0.3621, 0.4188, 0.364], ["Si", 0.4663, 0.2225, 0.278], ["Hf", 0.6202, 0.5281, 0.9968], ["Si", 0.7191, 0.2642, 0.331], ["O", 0.589, 0.687, 0.9633], ["Si", 0.3539, 0.0739, 0.466], ["O", 0.0189, 0.9837, 0.4239], ["O", 0.8137, 0.277, 0.8297], ["Hf", 0.7703, 0.2368, 0.5756], ["Hf", 0.0613, 0.2387, 0.6788], ["Si", 0.1469, 0.6152, 0.9192], ["O", 0.8875, 0.8134, 0.2988], ["O", 0.0096, 0.1801, 0.8125], ["O", 0.5383, 0.9869, 0.1584], ["O", 0.4128, 0.3429, 0.27], ["Hf", 0.856, 0.9544, 0.3594], ["O", 0.7695, 0.7285, 0.6069], ["N", 0.4372, 0.3395, 0.6978], ["O", 0.2515, 0.636, 0.9981], ["Si", 0.6706, 0.0245, 0.7421], ["O", 0.7017, 0.1132, 0.6495], ["Hf", 0.7495, 0.5489, 0.3805], ["N", 0.9144, 0.314, 0.6082], ["O", 0.0593, 0.6881, 0.2929], ["Hf", 0.1207, 0.7625, 0.6894], ["O", 0.5183, 0.443, 0.9001], ["O", 0.0852, 0.8791, 0.1891], ["O", 0.5967, 0.8526, 0.5561], ["Si", 0.4485, 0.0509, 0.8468], ["Si", 0.4957, 0.6071, 0.4453], ["Hf", 0.8325, 0.0857, 0.1406], ["Hf", 0.9069, 0.5375, 0.0728], ["O", 0.4005, 0.14, 0.3596], ["O", 0.9674, 0.0973, 0.034], ["O", 0.2764, 0.7602, 0.6486], ["O", 0.727, 0.5172, 0.5344], ["Si", 0.1044, 0.1305, 0.045], ["O", 0.2379, 0.8438, 0.0109], ["O", 0.1474, 0.1177, 0.1687], ["Si", 0.4009, 0.4287, 0.5931], ["Si", 0.8858, 0.6708, 0.5736], ["O", 0.5402, 0.0064, 0.7632], ["O", 0.4475, 0.7373, 0.4599], ["O", 0.0703, 0.4165, 0.6962], ["O", 0.2246, 0.2507, 0.6887], ["Si", 0.4623, 0.0667, 0.0895], ["Hf", 0.9379, 0.2395, 0.9397], ["O", 0.7847, 0.563, 0.9858], ["O", 0.5788, 0.8843, 0.3449], ["O", 0.1124, 0.7203, 0.8456], ["O", 0.8883, 0.37, 0.068], ["O", 0.3868, 0.1543, 0.7954], ["Si", 0.5414, 0.3688, 0.794], ["O", 0.3938, 0.3577, 0.4788], ["Hf", 0.1754, 0.5325, 0.4757], ["O", 0.2195, 0.6787, 0.4377], ["Si", 0.1772, 0.5025, 0.7068], ["N", 0.5062, 0.5226, 0.5613], ["O", 0.6439, 0.3298, 0.552], ["Si", 0.5465, 0.7116, 0.086], ["O", 0.9035, 0.5543, 0.6406], ["O", 0.4117, 0.5433, 0.3653], ["O", 0.7208, 0.0744, 0.8547], ["O", 0.0915, 0.2548, 0.0039], ["O", 0.0558, 0.1036, 0.5931], ["Si", 0.2733, 0.9662, 0.9817], ["O", 0.4213, 0.7563, 0.0848], ["N", 0.8806, 0.6426, 0.4352], ["Si", 0.7156, 0.205, 0.8816], ["O", 0.5578, 0.5878, 0.1353], ["Si", 0.5118, 0.8632, 0.4565], ["O", 0.4608, 0.1815, 0.1528], ["O", 0.7431, 0.3924, 0.3395], ["O", 0.5042, 0.0819, 0.9647], ["O", 0.6716, 0.3972, 0.0957], ["O", 0.7793, 0.1862, 0.4193], ["Si", 0.1092, 0.0134, 0.5183], ["Si", 0.7244, 0.8514, 0.5928], ["Si", 0.9287, 0.6894, 0.3163], ["Hf", 0.2838, 0.8123, 0.4986], ["O", 0.0416, 0.5748, 0.993], ["Hf", 0.1105, 0.0084, 0.2795], ["O", 0.1552, 0.9065, 0.5795], ["N", 0.2736, 0.4797, 0.611], ["O", 0.2134, 0.0648, 0.4406], ["O", 0.5998, 0.2557, 0.8405], ["O", 0.6104, 0.627, 0.3835], ["O", 0.9473, 0.0602, 0.2531], ["Si", 0.1476, 0.7824, 0.2592], ["Si", 0.6279, 0.4564, 0.5942], ["O", 0.728, 0.9102, 0.7114], ["O", 0.785, 0.2368, 0.2122], ["Si", 0.3534, 0.2217, 0.6871], ["O", 0.1934, 0.5202, 0.8357], ["O", 0.0284, 0.4667, 0.4894]]}, "structure_after_r2scan": {"lattice_angstrom": [[12.123, -0.133, -0.109], [-0.133, 12.198, 0.084], [-0.109, 0.084, 12.313]], "sites_fractional": [["N", 0.7673, 0.1997, 0.0143], ["O", 0.3761, 0.1417, 0.579], ["N", 0.4048, 0.9435, 0.4743], ["O", 0.6216, 0.8003, 0.1528], ["O", 0.8675, 0.604, 0.2282], ["O", 0.5895, 0.2365, 0.31], ["O", 0.9805, 0.7559, 0.6064], ["Si", 0.7669, 0.3126, 0.0933], ["O", 0.2229, 0.434, 0.3624], ["O", 0.7953, 0.9208, 0.5039], ["O", 0.6375, 0.4429, 0.7212], ["N", 0.7469, 0.9793, 0.2279], ["O", 0.3405, 0.0079, 0.0885], ["O", 0.3496, 0.9626, 0.8787], ["Si", 0.6229, 0.9114, 0.2229], ["O", 0.1692, 0.0491, 0.9683], ["Si", 0.9614, 0.4366, 0.6037], ["Si", 0.2883, 0.7386, 0.0692], ["O", 0.1202, 0.6022, 0.6448], ["O", 0.2404, 0.7274, 0.1905], ["O", 0.2005, 0.87, 0.3504], ["Si", 0.3538, 0.418, 0.3653], ["Si", 0.46, 0.2255, 0.2764], ["Hf", 0.6201, 0.5317, 0.9956], ["Si", 0.7179, 0.2659, 0.3257], ["O", 0.5876, 0.6907, 0.9627], ["Si", 0.3572, 0.0733, 0.4679], ["O", 0.0207, 0.983, 0.4249], ["O", 0.8195, 0.2911, 0.8366], ["Hf", 0.7625, 0.2326, 0.5693], ["Hf", 0.06, 0.2327, 0.6798], ["Si", 0.1456, 0.6103, 0.9183], ["O", 0.8882, 0.816, 0.3003], ["O", 0.009, 0.181, 0.8159], ["O", 0.5379, 0.9946, 0.1669], ["O", 0.4024, 0.3434, 0.2719], ["Hf", 0.8575, 0.9548, 0.362], ["O", 0.7705, 0.7266, 0.6081], ["N", 0.4394, 0.3384, 0.6958], ["O", 0.2495, 0.633, 0.0001], ["Si", 0.6722, 0.0228, 0.7431], ["O", 0.6914, 0.1084, 0.6435], ["Hf", 0.7467, 0.5503, 0.3749], ["N", 0.9103, 0.3061, 0.608], ["O", 0.0581, 0.6912, 0.2898], ["Hf", 0.1234, 0.7581, 0.689], ["O", 0.524, 0.4432, 0.8943], ["O", 0.0859, 0.886, 0.1894], ["O", 0.5994, 0.8519, 0.5566], ["Si", 0.4501, 0.0492, 0.8516], ["Si", 0.494, 0.6075, 0.4434], ["Hf", 0.8351, 0.0877, 0.1423], ["Hf", 0.9072, 0.5402, 0.0765], ["O", 0.3996, 0.1408, 0.3608], ["O", 0.9717, 0.1038, 0.0385], ["O", 0.2796, 0.7562, 0.6481], ["O", 0.7273, 0.5164, 0.5274], ["Si", 0.1104, 0.135, 0.0479], ["O", 0.2303, 0.8418, 0.0086], ["O", 0.1549, 0.1218, 0.1711], ["Si", 0.3995, 0.4286, 0.5928], ["Si", 0.8848, 0.6672, 0.5727], ["O", 0.5435, 0.0009, 0.7749], ["O", 0.4476, 0.7371, 0.4585], ["O", 0.0689, 0.4104, 0.6957], ["O", 0.2259, 0.2458, 0.6862], ["Si", 0.4599, 0.0686, 0.0931], ["Hf", 0.9448, 0.2456, 0.942], ["O", 0.7853, 0.5676, 0.9883], ["O", 0.5821, 0.8822, 0.3457], ["O", 0.113, 0.7155, 0.8437], ["O", 0.8904, 0.3734, 0.0716], ["O", 0.3909, 0.151, 0.7939], ["Si", 0.5461, 0.3692, 0.79], ["O", 0.3877, 0.3579, 0.4799], ["Hf", 0.1714, 0.5303, 0.4778], ["O", 0.2164, 0.6776, 0.4386], ["Si", 0.1769, 0.4988, 0.7077], ["N", 0.5066, 0.5229, 0.5589], ["O", 0.64, 0.3293, 0.5486], ["Si", 0.5449, 0.7134, 0.0839], ["O", 0.9024, 0.5492, 0.6396], ["O", 0.4054, 0.5433, 0.366], ["O", 0.732, 0.081, 0.8472], ["O", 0.1006, 0.2596, 0.0041], ["O", 0.058, 0.0952, 0.5989], ["Si", 0.2703, 0.9652, 0.9835], ["O", 0.4191, 0.7569, 0.0813], ["N", 0.8804, 0.6426, 0.435], ["Si", 0.7219, 0.2098, 0.8796], ["O", 0.5573, 0.5889, 0.1331], ["Si", 0.5143, 0.8633, 0.4561], ["O", 0.4511, 0.1843, 0.1525], ["O", 0.7463, 0.3938, 0.3357], ["O", 0.5036, 0.084, 0.9698], ["O", 0.6719, 0.3968, 0.0918], ["O", 0.774, 0.1854, 0.4152], ["Si", 0.1111, 0.0105, 0.5209], ["Si", 0.728, 0.8506, 0.5954], ["Si", 0.9279, 0.6917, 0.3172], ["Hf", 0.2851, 0.8099, 0.4994], ["O", 0.0394, 0.5698, 0.9911], ["Hf", 0.1134, 0.0128, 0.2822], ["O", 0.1583, 0.9021, 0.5787], ["N", 0.2725, 0.4777, 0.6127], ["O", 0.2152, 0.0642, 0.4446], ["O", 0.6041, 0.2557, 0.8359], ["O", 0.6076, 0.6276, 0.3798], ["O", 0.9497, 0.0648, 0.2561], ["Si", 0.1481, 0.7873, 0.2577], ["Si", 0.6285, 0.4564, 0.5901], ["O", 0.7312, 0.9098, 0.7132], ["O", 0.7829, 0.2374, 0.21], ["Si", 0.3556, 0.2186, 0.6861], ["O", 0.1905, 0.5157, 0.8367], ["O", 0.0232, 0.4625, 0.49]]}, "run_times": ["r²SCAN and HSE06 on the channel's crystal in our DFT code (8 atoms): 41 s on 16 vCPUs (AMD EPYC).", "melt, quench and vibrations of the glass with PET-MAD, 6 runs (116 atoms): 943 to 2,788 s each on 4 vCPUs (AMD EPYC, Intel Xeon).", "r²SCAN relaxation of the glass in our DFT code, 6 runs (116 atoms): 164 to 532 s each on 16 vCPUs (AMD EPYC, Intel Xeon).", "levels of the glass in our DFT code, once with HSE06 and twice with dielectric-dependent PBE0, 6 runs (116 atoms): 365 to 622 s each on 16 vCPUs (AMD EPYC, Intel Xeon).", "melt and quench of the insulator on the channel with PET-MAD, 10 runs (245 atoms): 587 to 1,393 s each on 16 vCPUs (AMD EPYC, Intel Xeon).", "r²SCAN relaxation of the stack in our DFT code, 10 runs (245 atoms): 285 to 604 s each on 16 vCPUs (Intel Xeon)."]}